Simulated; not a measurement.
{"material": "amorphous Hf₄₀Y₂₃Al₂₁Zr₁₆ oxynitride with 7% N", "nominal_atomic_percent": {"Al": 7.72, "Hf": 14.71, "N": 4.43, "O": 58.81, "Y": 8.46, "Zr": 5.88}, "how_its_cells_were_made": "The learned potential PET-MAD-S 1.6 cooled 6 melts of about 102 atoms (starting temperature 4300 to 4500 K) at 96 to 99 K/ps, with its pressure corrected to DFT's, to 45% of their starting temperature, and then to 300 K in a few ps. VASP, in r²SCAN+rVV10 without spin, then relaxed each glass's atoms and volume at 0 K. Springs kept the hot anions from pairing. So fast a quench leaves more disorder than a real glass has, and the composition may really crystallise or unmix.", "cell": "Number 3 of 6. One cell's values scatter about the glass's.", "atoms_in_the_cell": {"Al": 7, "Hf": 15, "N": 4, "O": 60, "Y": 9, "Zr": 6}, "structure": {"method": "A learned potential's quench, last relaxed in r²SCAN+rVV10 by our DFT code.", "cubic_cell_side_angstrom": 10.778, "positions_angstrom": {"Al": [[1.92, 5.76, 8.11], [5.08, 0.16, 3.02], [9.3, 8.94, 3.2], [9.07, 8.6, 0.21], [6.65, 8.72, 1.43], [4.63, 9.59, 10.75], [6.28, 3.48, 5.37]], "Hf": [[6.23, 8.83, 5.08], [3.37, 8.64, 7.81], [3.07, 3.4, 6.64], [9.59, 4.71, 6.26], [1.63, 8.2, 0.22], [3.88, 6.42, 5.4], [10.37, 0.63, 1.24], [7.49, 0.98, 10.59], [7.96, 1.41, 3.73], [9.27, 4.06, 1.05], [5.77, 3.13, 1.69], [8.54, 1.15, 7.06], [9.24, 7.92, 6.32], [6.68, 5.99, 10.34], [3.41, 3.34, 3.68]], "N": [[2.62, 10.32, 6.89], [5.03, 4.85, 6.22], [4.35, 1.82, 2.61], [7.67, 4.83, 5.5]], "O": [[10.27, 6.49, 5.38], [9.55, 5.41, 2.5], [6.6, 10.65, 3.96], [6.76, 3.22, 3.6], [8.21, 8.32, 4.43], [0.17, 4.24, 10.58], [0.1, 8.22, 3.19], [2.03, 6.49, 1.58], [4.63, 8.09, 6.3], [8.04, 7.77, 9.86], [9.24, 10.67, 2.88], [1.1, 0.71, 2.99], [7.18, 1.94, 5.76], [9.11, 2.19, 10.7], [3.19, 4.59, 8.37], [9.69, 2.41, 2.48], [4.65, 9.62, 8.94], [10.49, 7.66, 0.21], [4.86, 4.91, 0.08], [2.14, 2.21, 5.16], [3.25, 2.81, 10.49], [1.81, 9.29, 9.14], [10.43, 8.11, 8.0], [3.69, 8.15, 0.32], [5.56, 7.1, 4.1], [4.59, 2.54, 5.3], [3.97, 10.33, 4.3], [5.99, 2.37, 10.53], [0.88, 1.49, 10.55], [2.61, 4.79, 5.09], [0.41, 4.89, 7.82], [1.66, 2.5, 7.94], [5.84, 7.03, 8.8], [7.34, 0.71, 8.63], [5.86, 10.28, 6.52], [9.59, 1.39, 5.13], [0.15, 9.29, 5.65], [2.53, 6.92, 6.98], [1.83, 3.44, 2.43], [2.75, 7.43, 3.98], [3.7, 0.21, 0.14], [8.75, 9.9, 6.98], [6.22, 7.03, 1.3], [4.55, 4.7, 2.76], [5.16, 9.42, 2.07], [10.38, 0.82, 8.17], [7.15, 7.85, 6.6], [1.06, 9.94, 1.06], [6.5, 4.53, 8.75], [9.26, 3.06, 7.59], [7.04, 1.39, 1.82], [1.7, 6.5, 9.66], [9.13, 10.35, 0.04], [4.24, 2.02, 7.81], [6.47, 9.8, 10.77], [10.72, 4.09, 4.71], [8.32, 8.46, 1.8], [8.75, 6.16, 7.51], [8.54, 5.18, 10.3], [7.27, 4.48, 1.46]], "Y": [[0.67, 6.07, 3.56], [6.82, 9.18, 8.43], [2.28, 4.73, 0.3], [2.51, 1.39, 1.38], [1.68, 9.46, 4.13], [10.06, 6.3, 9.31], [2.72, 0.86, 9.09], [7.47, 5.66, 3.38], [4.15, 6.97, 2.18]], "Zr": [[4.83, 3.51, 9.31], [0.41, 9.88, 7.54], [0.32, 2.24, 4.13], [6.61, 5.83, 7.18], [10.77, 2.77, 8.98], [4.28, 0.55, 6.06]]}}, "density": {"method": "The volume that VASP's r²SCAN+rVV10 gave after the learned potential's quench.", "known_error": "It was 4% from the measured density (root mean square) in 45 oxide glasses and dense films.", "g_per_cm3": 6.94}, "thermal_conductivity": {"method": "Calculated by the harmonic theory of Allen and Feldman, in r²SCAN+rVV10 without spin, by our plane-wave PAW DFT code. That relaxed the cell's atoms again at its volume, to 0.003 eV/Å, and found its force constants by perturbation theory, at 500 eV and Γ. They were interpolated to 4×4×4 wavevectors, with the long-ranged forces of the Born charges. A mode's diffusivity sums its couplings to the others by the heat flux, and we gave that sum's delta function a Gaussian's standard deviation of 1.1 meV, which is four spacings of the lower half of the modes. The modes have Bose–Einstein statistics, and the structure is frozen at every temperature. Anharmonicity, the long free paths of sound waves, any electrons' heat and a film's interfaces are left out.", "known_error": "It usually reads low, and it failed its check on films. For about 55 bulk oxide glasses at room temperature, it gave a median 0.8 of the measured value, and 0.65 to 1.1 for eight in ten. About a quarter of those were measured as diffusivities, which we multiplied by our own heat capacities. For 19 oxide and nitride films the median was 0.8 too, but that range was 0.5 to 1.6, and it predicted the changes between one laboratory's films no better than assuming none. In–Zn and In–Ga–Zn oxides read 0.45 to 0.75, and no oxide of Hf or Zr could be checked. Other temperatures are nearly unchecked, and the cold values can be much lower still, as Si₃N₄'s was at 100 K.", "at_300_k_w_per_m_k": 0.891, "along_x_y_and_z_at_300_k_w_per_m_k": [0.909, 0.863, 0.9], "by_temperature_w_per_m_k": {"100 K": 0.425, "150 K": 0.602, "200 K": 0.732, "250 K": 0.825, "300 K": 0.891, "400 K": 0.972, "500 K": 1.02, "600 K": 1.04}}, "dielectric_response": {"method": "Perturbation theory in r²SCAN+rVV10 by our DFT code, on a shifted 2×2×2 mesh, with the ions' part from the harmonic modes at Γ. One soft mode can dominate that part in a cell.", "known_error": "These weren't themselves checked against measurements. In 356 oxide cells both constants were a median 2% above those of a method in VASP, whose static constant erred by about 25% against measured oxides. That one was 1.6 to 1.8 times too high for five of nine films with much La or Zr, and only 0.4 to 0.6 of the four highest measured constants, those of Nb₂O₅, SrTa₂O₆, LaLuO₃ and a bismuth borate.", "electronic_dielectric_constant": 4.31, "static_dielectric_constant": 21.3, "mean_born_charges_e": {"Al": 2.94, "Hf": 4.89, "N": -2.95, "O": -2.45, "Y": 3.88, "Zr": 4.96}}, "run_times": ["r²SCAN+rVV10 relaxation, perturbation theory with a field and Allen–Feldman sums in our DFT code (101 atoms): 753 s on 16 vCPUs (AMD EPYC)."]}